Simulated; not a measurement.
{"formula": "SrAl12O19", "space_group": "P6_3mc", "property": "phonon spectrum", "method": {"name": "harmonic phonons by finite displacements in r²SCAN", "program": "The DFT code for the forces and phonopy 4.13 for the interpolation, with our own scripts for the force constants and sums", "known_error": "In our tests of r²SCAN on insulators without moments, the highest optical frequency at Γ, without any longitudinal shift, was typically 1.3% from the measured one (91 crystals) and the entropy at 298 K 1.2% (62), with nine in ten within about 6 and 4%, but one soft polar mode was 30% too low."}, "notes": ["The force constants are from frozen waves at 4 distinct wavevectors, on a superlattice that is at least 11 Å across.", "The LO–TO splitting is from Born charges and ε∞ found by perturbation theory with r²SCAN.", "The optical frequencies at Γ are without the shift of the longitudinal modes.", "The sums over the modes are given whether or not the crystal survives to each temperature, and leave out anharmonicity and thermal expansion.", "An instability between the calculated wavevectors could be missed, as could a weak one to a uniform strain.", "The Debye temperature is that of a Debye spectrum with the same mean frequency, and can lie far from the usual one, which rests on the sound waves.", "The dispersion's lines are in the reciprocal axes of the conventional cell, and run from Γ up to the wave that doubles the primitive cell. A point with * is interpolated, which is least sure for the lowest branches, and can make a real mode imaginary. At ζ = 0 the longitudinal modes have their shift for that direction. Only the lowest and the highest modes are listed, and … stands for the rest.", "The remaining notes are on the crystal's structure and ground state.", "The gap in r²SCAN is typically 20 to 30% too narrow, by our tests."], "values": {"has_imaginary_modes": false, "highest_frequency_cm-1": 914, "optical_frequencies_at_gamma_cm-1": [73, 73, 81, 81, 103, 122, 122, 129, 132, 140, 140, 142, 142, 174, 191, 201, 203, 204, 204, 228, 228, 233, 233, 236, 240, 252, 252, 261, 267, 268, 279, 279, 281, 285, 285, 292, 292, 293, 293, 316, 318, 318, 319, 319, 321, 325, 328, 328, 330, 330, 330, 330, 337, 337, 339, 339, 346, 346, 347, 347, 347, 349, 350, 350, 361, 361, 377, 377, 382, 382, 386, 390, 390, 392, 392, 394, 394, 425, 425, 427, 427, 431, 438, 438, 443, 448, 453, 455, 455, 455, 455, 460, 460, 465, 465, 475, 488, 488, 500, 506, 515, 515, 522, 522, 525, 525, 528, 528, 532, 545, 553, 553, 553, 553, 563, 568, 569, 571, 571, 573, 573, 577, 608, 608, 610, 610, 620, 620, 623, 623, 623, 623, 626, 626, 626, 626, 629, 629, 633, 647, 655, 662, 667, 673, 673, 673, 673, 680, 682, 682, 683, 683, 685, 685, 687, 687, 687, 703, 704, 705, 705, 706, 706, 730, 730, 731, 731, 737, 737, 739, 739, 747, 761, 761, 761, 761, 762, 762, 782, 782, 807, 810, 814, 820, 838, 843, 865, 870, 888], "highest_longitudinal_frequency_at_gamma_cm-1": 914, "frequencies_at_zone_boundary_cm-1": {"A": [40, 40, 40, 40, 65, 65, 108, 108, 108, 108, 130, 130, 142, 142, 142, 142, 200, 200, 202, 202, 213, 213, 213, 213, 238, 238, 246, 246, 246, 246, 267, 267, 271, 271, 282, 282, 282, 282, 292, 292, 292, 292, 313, 313, 318, 318, 318, 318, 329, 329, 329, 329, 330, 330, 338, 338, 338, 338, 344, 344, 347, 347, 347, 347, 354, 354, 354, 354, 370, 370, 380, 380, 380, 380, 391, 391, 391, 391, 394, 394, 427, 427, 427, 427, 441, 441, 445, 445, 445, 445, 455, 455, 455, 455, 463, 463, 479, 479, 479, 479, 502, 502, 518, 518, 518, 518, 528, 528, 528, 528, 539, 539, 553, 553, 553, 553, 562, 562, 570, 570, 572, 572, 572, 572, 609, 609, 609, 609, 622, 622, 622, 622, 623, 623, 626, 626, 626, 626, 629, 629, 636, 636, 654, 654, 667, 667, 673, 673, 673, 673, 683, 683, 683, 683, 684, 684, 687, 687, 687, 687, 705, 705, 706, 706, 706, 706, 730, 730, 730, 730, 738, 738, 738, 738, 761, 761, 762, 762, 762, 762, 782, 782, 808, 808, 817, 817, 840, 840, 867, 867, 888, 888], "M": [114, 115, 117, 119, 124, 130, 150, 157, 177, 183, 191, 191, 198, 210, 210, 211, 217, 222, 223, 226, 235, 237, 240, 247, 249, 261, 261, 271, 272, 278, 283, 288, 290, 293, 302, 306, 311, 314, 316, 317, 317, 318, 323, 325, 328, 331, 334, 337, 337, 338, 346, 348, 348, 352, 356, 358, 360, 363, 364, 365, 365, 370, 371, 375, 377, 378, 382, 385, 386, 389, 392, 394, 402, 403, 403, 409, 412, 418, 419, 420, 424, 424, 430, 431, 432, 436, 440, 441, 441, 446, 447, 452, 453, 460, 460, 463, 464, 466, 470, 471, 471, 478, 483, 483, 486, 498, 501, 508, 510, 510, 511, 515, 516, 527, 530, 537, 538, 538, 542, 545, 548, 557, 558, 569, 575, 579, 583, 583, 586, 586, 599, 604, 604, 607, 612, 618, 622, 625, 625, 626, 636, 640, 643, 644, 648, 648, 655, 656, 660, 662, 667, 668, 683, 683, 683, 684, 698, 700, 701, 702, 703, 703, 706, 709, 715, 715, 730, 733, 736, 736, 740, 745, 752, 753, 759, 761, 761, 762, 781, 789, 794, 797, 810, 810, 828, 830, 844, 847, 880, 885, 903, 906], "L": [114, 114, 119, 119, 127, 127, 152, 152, 179, 179, 196, 196, 200, 200, 210, 210, 223, 223, 228, 228, 228, 228, 245, 245, 259, 259, 260, 260, 276, 276, 284, 284, 292, 292, 304, 304, 315, 315, 317, 317, 318, 318, 326, 326, 331, 331, 331, 331, 336, 336, 347, 347, 349, 349, 355, 355, 361, 361, 364, 364, 369, 369, 377, 377, 380, 380, 384, 384, 386, 386, 392, 392, 402, 402, 407, 407, 410, 410, 420, 420, 426, 426, 430, 430, 436, 436, 438, 438, 443, 443, 453, 453, 453, 453, 460, 460, 467, 467, 471, 471, 474, 474, 483, 483, 492, 492, 503, 503, 510, 510, 513, 513, 523, 523, 534, 534, 538, 538, 542, 542, 558, 558, 558, 558, 576, 576, 583, 583, 590, 590, 600, 600, 604, 604, 616, 616, 624, 624, 625, 625, 638, 638, 643, 643, 648, 648, 656, 656, 661, 661, 668, 668, 683, 683, 683, 683, 699, 699, 701, 701, 705, 705, 706, 706, 715, 715, 731, 731, 736, 736, 744, 744, 753, 753, 759, 759, 762, 762, 786, 786, 795, 795, 809, 809, 830, 830, 845, 845, 883, 883, 905, 905]}, "dispersion_cm-1": {"(ζ, 0, 0)": {"ζ = 0": [0, 0, 0, 73, 73, 81, 81, 103, 122, 129, 130, 132, 140, 140, 142, 142, 174, 191, 201, 203, "…", 843, 865, 870, 888, 914], "ζ = 1/4*": [87, 89, 99, 105, 120, 122, 124, 131, 135, 137, 158, 161, 171, 172, 191, "…", 846, 872, 873, 894, 908], "ζ = 1/2": [114, 115, 117, 119, 124, 130, 150, 157, 177, 183, 191, 191, 198, 210, 210, "…", 847, 880, 885, 903, 906]}, "(ζ, ζ, 0)": {"ζ = 0": [0, 0, 0, 73, 73, 81, 81, 103, 122, 129, 130, 132, 140, 140, 142, 142, 174, 191, 201, 203, "…", 843, 865, 870, 888, 914], "ζ = 1/3*": [114, 121, 121, 121, 127, 127, 149, 154, 200, 205, 205, 210, 213, 213, 222, 222, 246, 250, 255, 255, 259, 259, "…", 832, 837, 879, 881, 903, 903], "ζ = 1/2": [114, 115, 117, 119, 124, 130, 150, 157, 177, 183, 191, 191, 198, 210, 210, "…", 847, 880, 885, 903, 906]}, "(0, 0, ζ)": {"ζ = 0": [0, 0, 0, 73, 73, 81, 81, 103, 122, 122, 129, 132, 140, 140, 142, 142, 174, 201, 203, 204, 204, 217, 228, 228, "…", 843, 865, 868, 887, 888], "ζ = 1/4*": [20, 20, 33, 58, 58, 91, 94, 94, 118, 118, 129, 130, 141, 141, 142, 142, 184, 201, 203, 206, 206, 213, "…", 842, 865, 868, 887, 888], "ζ = 1/2": [40, 40, 40, 40, 65, 65, 108, 108, 108, 108, 129, 129, 142, 142, 142, 142, 200, 200, 202, 202, 213, 213, 213, 213, 238, 238, 246, 246, 246, 246, 267, 267, 271, 271, 282, 282, 282, 282, 292, 292, 292, 292, 313, 313, "…", 808, 808, 817, 817, 840, 840, 867, 867, 888, 888]}}, "density_of_states": {"bin_width_cm-1": 50, "percent_of_modes": [0, 1, 4, 2, 5, 7, 10, 9, 9, 7, 7, 6, 8, 7, 7, 5, 3, 1, 1]}, "mean_frequency_cm-1": 483, "mean_frequency_by_element_cm-1": {"Sr": 133, "Al": 443, "O": 527}, "debye_temperature_of_the_mean_frequency_K": 927, "widest_gap_cm-1": 18, "branch_groups": [{"branches": 188, "range_cm-1": [0, 847], "kinetic_energy_percent": {"O": 59, "Al": 38}}, {"branches": 4, "range_cm-1": [865, 914], "kinetic_energy_percent": {"O": 67, "Al": 33}}], "zero_point_energy_meV_per_atom": 89.8, "vibrational_free_energy_meV_per_atom": {"50 K": 90, "100 K": 89, "200 K": 85, "298 K": 76, "600 K": 17, "1000 K": -115}, "vibrational_entropy_J_per_K_mol_atoms": {"50 K": 0.3, "100 K": 1.5, "200 K": 6.4, "298 K": 11.8, "600 K": 25.4, "1000 K": 37.2}, "isochoric_heat_capacity_J_per_K_mol_atoms": {"50 K": 0.7, "100 K": 3.6, "200 K": 11.0, "298 K": 16.1, "600 K": 22.0, "1000 K": 23.8}, "isochoric_specific_heat_at_298_K_J_per_g_K": 0.72, "mean_on_site_force_constant_N_per_m": {"Sr": 110, "Al": 366, "O": 294}, "rms_displacement_along_one_axis_at_298_K_Å": {"Sr": 0.076, "Al": 0.057, "O": 0.062}, "rms_displacement_along_one_axis_at_0_K_Å": {"Sr": 0.039, "Al": 0.042, "O": 0.049}, "rms_displacement_by_axis_at_298_K_Å": {"Sr": {"c": 0.077, "perpendicular to c": 0.075}, "Al": {"c": 0.063, "perpendicular to c": 0.054}, "O": {"c": 0.064, "perpendicular to c": 0.061}}}, "structure": {"cell": {"a": 5.567, "c": 22.023}, "sites": [["Sr", "2b", "1/3", "2/3", 0.0002], ["Al", "2a", 0, 0, 0.0132], ["Al", "2a", 0, 0, 0.2527], ["Al", "2b", "1/3", "2/3", 0.2807], ["Al", "2b", "1/3", "2/3", 0.4433], ["Al", "2b", "1/3", "2/3", 0.5621], ["Al", "2b", "1/3", "2/3", 0.7245], ["Al", "6c", 0.1676, 0.8324, 0.8612], ["Al", "6c", 0.1693, 0.8307, 0.1445], ["O", "2a", 0, 0, 0.1027], ["O", "2a", 0, 0, 0.3989], ["O", "2b", "1/3", "2/3", 0.1981], ["O", "2b", "1/3", "2/3", 0.8068], ["O", "6c", 0.1546, 0.8454, 0.7001], ["O", "6c", 0.1555, 0.8445, 0.3035], ["O", "6c", 0.1809, 0.8191, 0.5036], ["O", "6c", 0.4976, 0.5024, 0.1047], ["O", "6c", 0.4979, 0.5021, 0.9007]], "relaxed_in": "r²SCAN", "starting_structure": "a calculated one from the Alexandria database"}, "ground_state": {"method": "r²SCAN", "program": "dft", "energy_above_hull_meV_per_atom": 0, "magnetic_order": "none"}, "notes_on_the_results": {"notes": ["The zone's boundary is listed only where a wave doubles the cell. The softest mode there has 45% of its kinetic energy on Al, 42% on O and 13% on Sr, and moves the atoms mostly perpendicular to c."]}, "run_times": {"this_property": ["r²SCAN single point (64 atoms, 32 k-points): 42 s on 4 vCPUs (AMD EPYC).", "r²SCAN single point, 189 runs: from 17 s (64 atoms, 32 k-points) to 1.8 min (128 atoms, 16 k-points) on 16 vCPUs, summing to 2.4 h.", "r²SCAN DFPT permittivity and Born charges with their ground state (64 atoms, 16 k-points, further k-points of its own for the field's response): 33 s on 16 vCPUs (AMD EPYC).", "phonopy, phonon spectrum and thermal properties from given force constants (64 atoms): 18 s on 4 vCPUs (AMD EPYC).", "phonopy, phonon density of states from given force constants (64 atoms): 7 s on 4 vCPUs (AMD EPYC).", "phonopy, phonon dispersion from given force constants (64 atoms): 3 s on 4 vCPUs (AMD EPYC).", "Together these used 39 vCPU-hours."]}}